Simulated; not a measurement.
{"series": "TiF3* → TiF2* + F*, on the clean faces of conductors", "what_changes": "the face", "about": "These values are gathered from the members' own records, and the series may have further members that aren't given here. A pair of members is compared in the methods that have both. The methods disagree on it if two put it in opposite orders, each by more than any stated margin, and it's otherwise too close to tell if one is within that margin. Signs are counted likewise. A percentage is null where the mean size is within the margin. Agreement between methods doesn't show that they're right.", "quantities": [{"quantity": "the reaction's energy, in eV", "methods_and_checks": ["Plane-wave PAW DFT. rev-vdW-DF2 made the structures and vibrations, from starts that learned potentials proposed, and r²SCAN+rVV10, optB88-vdW and RPBE are single points on those structures. optB88-vdW is close kin to rev-vdW-DF2, so their agreement shows little, and RPBE has no dispersion, so it binds large fragments too weakly. A star marks what is adsorbed. Each fragment is alone in its cell on a clean face, where a film that grows is crowded and rough. Energies are electronic, with no zero-point energy unless they say so. Against 9 binding energies of H, O and small molecules on Ru, Rh and Ir, derived from measurements, the mean absolute error was 0.33 eV (29% of the mean size) in rev-vdW-DF2, 0.49 (43%) in r²SCAN+rVV10, 0.33 (29%) in optB88-vdW and 0.29 (25%) in RPBE. In rev-vdW-DF2, all of them were too strong. RPBE's error is mostly that of NH₃ and two alkanes, which it binds too weakly or not at all. In rev-vdW-DF2, 7 differences between them of over 0.2 eV (0.61 on average) were 25% off, and 100% had the right sign. So rev-vdW-DF2 missed our pass mark (0.2 eV and 25%, with differences under 50% off and 85% right in sign). Trends between faces are barely tested. No measured case had a halogen, a precursor or a large ligand, or was on Mo or a compound. In all 26 whole reactions that were checked against tabulated enthalpies (of metal halides, carbonyls and RuO₄), all four methods put the way from the gaseous precursor to the film too far uphill, by a mean 1.6 to 1.9 eV a molecule (47% to 57% of the mean size). Their spread doesn't show this error, and how it's shared among the steps is unknown."], "members": [{"member": "Al₃Ti(110)", "note": "TiF3* has a moment in r²SCAN+rVV10 that differs from rev-vdW-DF2's by over 2 μB, so that energy may include the slab's own magnetism.", "rev-vdW-DF2": 0.44, "r²SCAN+rVV10": 0.63, "optB88-vdW": 0.45, "RPBE": 0.4}, {"member": "C49-TiSi₂(021)", "note": "TiF3* moves an atom of the slab by 1.23 Å, so it doesn't simply lie on the face as that was cut. TiF2* moves an atom of the slab by 1.24 Å, so it doesn't simply lie on the face as that was cut.", "rev-vdW-DF2": 0.23, "r²SCAN+rVV10": 0.26, "optB88-vdW": 0.27, "RPBE": 0.12}, {"member": "C54-TiSi₂(111)", "rev-vdW-DF2": 0.31, "r²SCAN+rVV10": 0.32, "optB88-vdW": 0.34, "RPBE": 0.28}, {"member": "C54-TiSi₂(131)", "rev-vdW-DF2": -0.05, "r²SCAN+rVV10": 0.02, "optB88-vdW": -0.06, "RPBE": 0.02}, {"member": "TiN(100)", "rev-vdW-DF2": 0.53, "r²SCAN+rVV10": 0.44, "optB88-vdW": 0.48, "RPBE": 0.45}, {"member": "Ti₅Si₃(0001)", "note": "TiF3* has no spin in r²SCAN+rVV10, which would make the slab a stronger magnet. Its energy includes rev-vdW-DF2's change with spin less the clean slab's, of -0.01 eV. TiF3* had the program's warning on its electronic state: unconfirmed state. TiF2* has no spin in r²SCAN+rVV10, which would make the slab a stronger magnet. Its energy includes rev-vdW-DF2's change with spin less the clean slab's, of -0.02 eV. TiF2* had the program's warning on its electronic state: unconfirmed state. F* has no spin in r²SCAN+rVV10, which would make the slab a stronger magnet. Its energy includes rev-vdW-DF2's change with spin less the clean slab's, of -0.04 eV. F* had the program's warning on its electronic state: changed order, unconfirmed state.", "rev-vdW-DF2": -0.44, "r²SCAN+rVV10": -0.44, "optB88-vdW": -0.41, "RPBE": -0.26}, {"member": "γ-TiAl(110)", "note": "TiF3* has a moment, but r²SCAN+rVV10 would make the whole slab a magnet. So that method ran without spin, and its energy includes rev-vdW-DF2's change with spin, of -0.01 eV. TiF3* has a moment in RPBE that differs from rev-vdW-DF2's by over 2 μB, so that energy may include the slab's own magnetism. TiF2* has a moment, but r²SCAN+rVV10 would make the whole slab a magnet. So that method ran without spin, and its energy includes rev-vdW-DF2's change with spin, of -0.01 eV. TiF2* has a moment in RPBE that differs from rev-vdW-DF2's by over 2 μB, so that energy may include the slab's own magnetism.", "rev-vdW-DF2": 0.47, "r²SCAN+rVV10": 0.57, "optB88-vdW": 0.47, "RPBE": 0.46}], "agreement": {"margin": 0.05, "all methods but RPBE": {"on_each_member's_sign": {"agree": 6, "disagree": 0, "too_close_to_tell": 1}, "on_each_pair's_order": {"agree": 18, "disagree": 2, "too_close_to_tell": 1}}, "all methods": {"on_each_member's_sign": {"agree": 6, "disagree": 0, "too_close_to_tell": 1}, "on_each_pair's_order": {"agree": 18, "disagree": 3}}, "r²SCAN+rVV10 against rev-vdW-DF2": {"on_each_member's_sign": {"agree": 6, "disagree": 0, "too_close_to_tell": 1}, "on_each_pair's_order": {"agree": 18, "disagree": 2, "too_close_to_tell": 1}, "mean_difference": 0.0443, "mean_absolute_difference_as_percent_of_the_mean_size": 19.8, "mean_absolute_difference_in_changes_between_members_as_percent_of_their_mean_size": 26.4}, "optB88-vdW against rev-vdW-DF2": {"on_each_member's_sign": {"agree": 6, "disagree": 0, "too_close_to_tell": 1}, "on_each_pair's_order": {"agree": 18, "disagree": 0, "too_close_to_tell": 3}, "mean_difference": 0.00714, "mean_absolute_difference_as_percent_of_the_mean_size": 6.9, "mean_absolute_difference_in_changes_between_members_as_percent_of_their_mean_size": 9.1}, "RPBE against rev-vdW-DF2": {"on_each_member's_sign": {"agree": 6, "disagree": 0, "too_close_to_tell": 1}, "on_each_pair's_order": {"agree": 18, "disagree": 0, "too_close_to_tell": 3}, "mean_difference": -0.00286, "mean_absolute_difference_as_percent_of_the_mean_size": 21.1, "mean_absolute_difference_in_changes_between_members_as_percent_of_their_mean_size": 28.8}}}, {"quantity": "the barrier, as the rise from the reactants to the highest of them, the top and the products, in eV", "methods_and_checks": ["Plane-wave PAW DFT. rev-vdW-DF2 made the structures and vibrations, from starts that learned potentials proposed, and r²SCAN+rVV10, optB88-vdW and RPBE are single points on those structures. optB88-vdW is close kin to rev-vdW-DF2, so their agreement shows little, and RPBE has no dispersion, so it binds large fragments too weakly. A star marks what is adsorbed. Each fragment is alone in its cell on a clean face, where a film that grows is crowded and rough. Energies are electronic, with no zero-point energy unless they say so. Against 15 barriers of small molecules on Ru, Rh, Ir and NiAl, derived from measurements (three are those of functionals that match molecular beams, one of them RPBE), the mean absolute error was 0.41 eV (46% of the mean size) in rev-vdW-DF2, 0.50 (55%) in r²SCAN+rVV10, 0.35 (39%) in optB88-vdW and 0.16 (18%) in RPBE. On average rev-vdW-DF2 put the 7 from the gas 0.56 eV (77%) too low, the 5 splittings on the surface 0.29 eV (31%) too low and the 3 recombinations 0.28 eV (22%) too high. In rev-vdW-DF2, 29 differences between them of over 0.2 eV (0.87 on average) were 58% off, and 86% had the right sign. So rev-vdW-DF2 missed our pass mark (0.2 eV and 25%, with differences under 50% off and 85% right in sign). RPBE met it. Trends between faces are barely tested. No measured case had a halogen, a precursor or a large ligand, or was on Mo or a silicide. In all 26 whole reactions that were checked against tabulated enthalpies (of metal halides, carbonyls and RuO₄), all four methods put the way from the gaseous precursor to the film too far uphill, by a mean 1.6 to 1.9 eV a molecule (47% to 57% of the mean size). Their spread doesn't show this error, and how it's shared among the steps is unknown."], "members": [{"member": "Al₃Ti(110)", "note": "TiF3* has a moment in r²SCAN+rVV10 that differs from rev-vdW-DF2's by over 2 μB, so that energy may include the slab's own magnetism.", "rev-vdW-DF2": 0.66, "r²SCAN+rVV10": 0.77, "optB88-vdW": 0.66, "RPBE": 0.58}, {"member": "C49-TiSi₂(021)", "note": "TiF3* moves an atom of the slab by 1.23 Å, so it doesn't simply lie on the face as that was cut. TiF2* moves an atom of the slab by 1.24 Å, so it doesn't simply lie on the face as that was cut. The top moves an atom of the slab by 1.17 Å, so it doesn't simply lie on the face as that was cut.", "rev-vdW-DF2": 0.73, "r²SCAN+rVV10": 0.77, "optB88-vdW": 0.73, "RPBE": 0.6}, {"member": "C54-TiSi₂(111)", "note": "On a rigid slab the saddle has no imaginary mode, so its lowest one is left out of the rates.", "rev-vdW-DF2": 0.59, "r²SCAN+rVV10": 0.6, "optB88-vdW": 0.61, "RPBE": 0.61}, {"member": "C54-TiSi₂(131)", "rev-vdW-DF2": 1.04, "r²SCAN+rVV10": 1.16, "optB88-vdW": 1.03, "RPBE": 1.04}, {"member": "TiN(100)", "rev-vdW-DF2": 1.39, "r²SCAN+rVV10": 1.35, "optB88-vdW": 1.34, "RPBE": 1.42}, {"member": "Ti₅Si₃(0001)", "note": "TiF3* has no spin in r²SCAN+rVV10, which would make the slab a stronger magnet. Its energy includes rev-vdW-DF2's change with spin less the clean slab's, of -0.01 eV. TiF3* had the program's warning on its electronic state: unconfirmed state. TiF2* has no spin in r²SCAN+rVV10, which would make the slab a stronger magnet. Its energy includes rev-vdW-DF2's change with spin less the clean slab's, of -0.02 eV. TiF2* had the program's warning on its electronic state: unconfirmed state. F* has no spin in r²SCAN+rVV10, which would make the slab a stronger magnet. Its energy includes rev-vdW-DF2's change with spin less the clean slab's, of -0.04 eV. F* had the program's warning on its electronic state: changed order, unconfirmed state. The top has no spin in r²SCAN+rVV10, which would make the slab a stronger magnet. Its energy includes rev-vdW-DF2's change with spin less the clean slab's, of -0.03 eV. The top had the program's warning on its electronic state: changed order, unconfirmed state.", "rev-vdW-DF2": 0.59, "r²SCAN+rVV10": 0.66, "optB88-vdW": 0.59, "RPBE": 0.52}, {"member": "γ-TiAl(110)", "note": "TiF3* has a moment, but r²SCAN+rVV10 would make the whole slab a magnet. So that method ran without spin, and its energy includes rev-vdW-DF2's change with spin, of -0.01 eV. TiF3* has a moment in RPBE that differs from rev-vdW-DF2's by over 2 μB, so that energy may include the slab's own magnetism. TiF2* has a moment, but r²SCAN+rVV10 would make the whole slab a magnet. So that method ran without spin, and its energy includes rev-vdW-DF2's change with spin, of -0.01 eV. TiF2* has a moment in RPBE that differs from rev-vdW-DF2's by over 2 μB, so that energy may include the slab's own magnetism. The top has a moment, but r²SCAN+rVV10 would make the whole slab a magnet. So that method ran without spin, and its energy includes rev-vdW-DF2's change with spin, of -0.04 eV. The top has a moment in RPBE that differs from rev-vdW-DF2's by over 2 μB, so that energy may include the slab's own magnetism.", "rev-vdW-DF2": 0.72, "r²SCAN+rVV10": 0.88, "optB88-vdW": 0.72, "RPBE": 0.64}], "agreement": {"margin": 0.05, "all methods but RPBE": {"on_each_member's_sign": {"agree": 7, "disagree": 0}, "on_each_pair's_order": {"agree": 17, "disagree": 0, "too_close_to_tell": 4}}, "all methods": {"on_each_member's_sign": {"agree": 7, "disagree": 0}, "on_each_pair's_order": {"agree": 15, "disagree": 1, "too_close_to_tell": 5}}, "r²SCAN+rVV10 against rev-vdW-DF2": {"on_each_member's_sign": {"agree": 7, "disagree": 0}, "on_each_pair's_order": {"agree": 18, "disagree": 0, "too_close_to_tell": 3}, "mean_difference": 0.0671, "mean_absolute_difference_as_percent_of_the_mean_size": 9.6, "mean_absolute_difference_in_changes_between_members_as_percent_of_their_mean_size": 26.4}, "optB88-vdW against rev-vdW-DF2": {"on_each_member's_sign": {"agree": 7, "disagree": 0}, "on_each_pair's_order": {"agree": 18, "disagree": 0, "too_close_to_tell": 3}, "mean_difference": -0.00571, "mean_absolute_difference_as_percent_of_the_mean_size": 1.4, "mean_absolute_difference_in_changes_between_members_as_percent_of_their_mean_size": 6.8}, "RPBE against rev-vdW-DF2": {"on_each_member's_sign": {"agree": 7, "disagree": 0}, "on_each_pair's_order": {"agree": 15, "disagree": 0, "too_close_to_tell": 6}, "mean_difference": -0.0443, "mean_absolute_difference_as_percent_of_the_mean_size": 7.2, "mean_absolute_difference_in_changes_between_members_as_percent_of_their_mean_size": 22.6}}}]}